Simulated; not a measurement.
{"formula": "Nb2Te9", "space_group": "P-1", "property": "electric field gradients and quadrupole couplings", "method": {"name": "r²SCAN+rVV10", "program": "dft", "known_error": "In our tests on 74 crystals, 83 quadrupole couplings of various elements lay typically 10% from the measured ones, and within 25% four times in five, though small ones can be far off."}, "notes": ["The gradients are for atoms at rest. Vzz is the tensor's principal value of largest size. A coupling is the size of eQVzz/h, for the isotope's tabulated quadrupole moment Q (Stone, IAEA, INDC(NDS)-0833, 2021). A site's number counts its element's sites in the structure's order.", "Spin–orbit coupling is left out, which can move the gradients at and beside Te. In our tests it moved some heavy elements' by next to nothing, and Bi's in Bi₂Se₃ by over half.", "The remaining notes are on the crystal's structure and ground state.", "Without spin–orbit coupling, a narrow gap in r²SCAN+rVV10 of a compound of Sb, Te, Hg or Tl can be too wide as well as too narrow."], "caution": "Some of these results are doubtful; see the notes after them.", "values": {"sites": {"Nb1": {"Vzz_1e21_V_per_m2": -6.13, "asymmetry": 0.78, "Vzz_axis": "towards a neighbouring Nb", "isotope": "93Nb", "quadrupole_coupling_size_MHz": 47.5, "highest_NQR_line_MHz": 7.51}, "Nb2": {"Vzz_1e21_V_per_m2": -5.97, "asymmetry": 0.72, "Vzz_axis": "towards a neighbouring Nb", "isotope": "93Nb", "quadrupole_coupling_size_MHz": 46.2, "highest_NQR_line_MHz": 7.36}, "Te1": {"Vzz_1e21_V_per_m2": 41.5, "asymmetry": 0.7}, "Te2": {"Vzz_1e21_V_per_m2": 51.8, "asymmetry": 0.11}, "Te3": {"Vzz_1e21_V_per_m2": 60.2, "asymmetry": 0.05}, "Te4": {"Vzz_1e21_V_per_m2": 60.4, "asymmetry": 0.17}, "Te5": {"Vzz_1e21_V_per_m2": 70.8, "asymmetry": 0.07}, "Te6": {"Vzz_1e21_V_per_m2": 62.2, "asymmetry": 0.14}, "Te7": {"Vzz_1e21_V_per_m2": 62.2, "asymmetry": 0.07}, "Te8": {"Vzz_1e21_V_per_m2": 47.2, "asymmetry": 0.12}, "Te9": {"Vzz_1e21_V_per_m2": 38.3, "asymmetry": 0.84}}}, "structure": {"cell": {"a": 9.001, "b": 8.99, "c": 9.113, "alpha": 99.9, "beta": 94.48, "gamma": 92.22}, "sites": [["Nb", "2i", 0.0796, 0.1341, 0.1021], ["Nb", "2i", 0.4158, 0.4022, 0.3665], ["Te", "2i", 0.0616, 0.5932, 0.7794], ["Te", "2i", 0.076, 0.8349, 0.1736], ["Te", "2i", 0.1202, 0.2803, 0.4201], ["Te", "2i", 0.1773, 0.0157, 0.815], ["Te", "2i", 0.2347, 0.4225, 0.0908], ["Te", "2i", 0.3058, 0.6798, 0.5111], ["Te", "2i", 0.3909, 0.0866, 0.203], ["Te", "2i", 0.4565, 0.3074, 0.6518], ["Te", "2i", 0.4606, 0.6914, 0.9144]], "relaxed_in": "r²SCAN+rVV10", "starting_structure": "a guess, made by putting other elements into another crystal's structure, and relaxing or resizing it with learned potentials"}, "ground_state": {"method": "r²SCAN+rVV10", "program": "dft", "energy_above_hull_meV_per_atom": 19, "magnetic_order": "none"}, "notes_on_the_results": {"notes": ["By Löwdin's projections, Nb1's d orbitals hold 4.37 electrons, and dxy + dx²−y² − (dxz + dyz)/2 − dz² is −0.24, with z along the axis of Vzz; Nb2's d orbitals hold 4.37 electrons, and dxy + dx²−y² − (dxz + dyz)/2 − dz² is −0.23, with z along the axis of Vzz. These counts move charge from anions to cations, so they compare only between sites with like neighbours, and to about 0.03 electron. A positive imbalance makes Vzz more positive, but uneven p orbitals, which aren't counted, often outweigh it.", "Where the asymmetry is near 1, Vzz's sign and axis say little."]}, "run_times": {"this_property": ["r²SCAN+rVV10 single point with electric field gradients (22 atoms, 60 k-points): 30 s on 16 vCPUs (AMD EPYC).", "r²SCAN+rVV10 single point (22 atoms, 60 k-points): 48 s on 16 vCPUs (AMD EPYC).", "Together these used 21 vCPU-minutes."]}}